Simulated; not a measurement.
{"formula": "Sr(OH)2", "space_group": "Pnma", "property": "large polarons", "method": {"name": "r²SCAN, by Fröhlich's model and Feynman's solution of it, from the band masses, the Born charges and the vibrations at Γ", "program": "our DFT code", "known_error": "In our tests on six simple semiconductors and halides, the electrons' coupling lay within 20% of the value that follows from measurements in five (listed by Devreese, arXiv:cond-mat/0004497) and was half of it in CuCl (whose measured phonon we took from memory), and holes, edges of d or f bands and compounds of Pb, Bi or Po weren't tested."}, "notes": ["Masses are in electron masses, at the polar phonons' energy from each band edge, and α is the Fröhlich coupling. The model leaves out short-range forces, which can trap a carrier whatever its α.", "Here k is in the reciprocal vectors of the cell that is given.", "The remaining notes are on the crystal's structure and ground state.", "The gap in r²SCAN is typically 20 to 30% too narrow, by our tests."], "structure": {"cell": {"a": 9.833, "b": 3.915, "c": 6.041}, "sites": [["Sr", "4c", 0.1602, 0.25, 0.102], ["O", "4c", 0.3737, 0.25, 0.8706], ["O", "4c", 0.3939, 0.25, 0.3473], ["H", "4c", 0.4093, 0.25, 0.1885], ["H", "4c", 0.4717, 0.25, 0.8718]], "relaxed_in": "r²SCAN", "starting_structure": "a calculated one from the Materials Project"}, "values": {"electron_frohlich_coupling": 2.96, "electron_polaron_binding_meV": 169, "electron_polaron_mass_m_e": 0.87, "hole_frohlich_coupling": 9.19, "hole_polaron_binding_meV": null, "hole_polaron_mass_m_e": null, "mean_longitudinal_polar_phonon_meV": 55}, "ground_state": {"method": "r²SCAN", "program": "our DFT code", "energy_above_hull_meV_per_atom": 0, "magnetic_order": "none"}, "notes_on_the_results": {"notes": ["ε∞ is 2.63 and ε₀ is 9.06, and 1/ε∞ − 1/ε₀, as a mean over directions, is 0.269. The longitudinal polar modes that screen most lie between 39 and 78 meV.", "Electrons, at Γ: the conductivity mass is 0.47, and α uses ⟨√m⟩² = 0.47. Summed over the polar modes, α is 2.96, and with a mean phonon of 55 meV the length √(ħ/2mω) is 12.1 Å. The polaron is bound by 169 meV, and its mass is 0.87.", "Holes, at the zone-boundary point k = (0, 0, 0.5): the conductivity mass is 3.7, and α uses ⟨√m⟩² = 4.5, over 2 bands. Summed over the polar modes, α is 9.19, and with a mean phonon of 54 meV the length √(ħ/2mω) is 4.0 Å. The polaron is bound by 640 meV, and its mass is 710. With the band's anisotropy, the coupling is taken to add to the polaron's mass as α = 11.09 would in a round band. The bands' mixing, which is left out, would make the polaron heavier. By direction and band, the masses run from about 2.2 to 18 or more, so one mass stands for them only roughly. The polaron's binding and mass count as no value, since so strongly coupled a carrier may well trap itself and hop, which a large polaron's model doesn't describe. Another valley at a point near k = (0, 0.37, 0.19), 0.15 eV further from the gap, is left out.", "The remaining notes are on the crystal's structure and ground state.", "An estimate puts this formula's other structure higher. It rests on a stored DFT result in ABINIT's r²SCAN, shifted by a fit to the scale of our DFT code's r²SCAN. Only the shift depends on a structure that a learned potential relaxed."]}, "run_times": {"this_property": ["Our DFT code, r²SCAN DFPT Γ-point phonons, permittivity and Born charges with their ground state (20 atoms, 40 k-points, further k-points of its own for the field's response): 32 s on 16 vCPUs (AMD EPYC).", "Our DFT code, r²SCAN single point with band energies, 2 runs (20 atoms, 40 k-points, bands at 56 k-points): 6 s each on 16 vCPUs (AMD EPYC).", "Our DFT code, r²SCAN single point with band energies, 3 runs (20 atoms, 40 k-points, bands at 15 k-points): 7 to 10 s each on 4 vCPUs (AMD EPYC), summing to 24 s.", "Together these used 13 vCPU-minutes."]}}